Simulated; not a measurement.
{"material": "amorphous Si₆₈Ca₂₅Zr₇ oxynitride with 5% N", "family": "silicate glasses and oxynitrides", "design": {"base": "Si", "second": "Zr", "second_percent": 7, "third": "Ca", "third_percent": 25, "fourth": null, "fourth_percent": 0, "nitrogen": 5}, "nominal_atomic_percent": {"Ca": 9.23, "N": 3.15, "O": 59.91, "Si": 25.12, "Zr": 2.59}, "method": "One cell of this glass, which learned potentials quenched from the melt and DFT then relaxed. One cell's values scatter about the glass's. Springs kept the hot anions from pairing. So fast a quench leaves more disorder than a real glass has, and the composition may really crystallise or unmix. VASP then calculated the cells in r²SCAN+rVV10 at one k-point, without spin. A cell counts as relaxed if no force is over 0.15 eV/Å. A learned potential proposes how the ions follow a strain or a field, and directions in which it slides are pinned. That can leave one cell's modulus a fifth too high. The moduli are Voigt's averages, an upper bound. Neighbours are counted within 1.32 times the cation's usual distance to its three nearest anions, and their means are over the cations. The mean bond length averages each kind of bond's median. The formation energy is from the elements' crystals and molecules, whose runs had their own cutoff and k-meshes, with no correction. The electrons' responses are plain r²SCAN's. The spectrum is of independent electrons on a finer mesh, with the empty bands raised by HSE06's shift. Tauc's line is fitted where α is 30,000 to 200,000 per cm, and no gap is given where it ends well below the cells' lowest transitions. The index is at 633 nm, from ε∞ in a finite field, with that spectrum's dispersion.", "check_against_measurements": {"summary": "Against measurements on dense films and bulk glasses of oxides and oxynitrides, this method's mean error, and its root-mean-square error in a change, were: density 1% low and 5% (45 cases); Young's modulus 18% low and 21% (29 cases); index 1% high and 3% (34 cases); dielectric constant κ 3% low and 37% (76 cases); Tauc gap 13% low and 23% (31 cases, and 1 with no value). Over amorphous materials of all sorts, they were 1% high and 2% for 50 bond lengths, and 1% high and 13% for 53 coordination numbers. No formation energy or thermal conductivity was compared.", "properties": {"density": {"bar": "met", "least_change_taken_as_resolved": "12%"}, "Young's modulus": {"bar": "missed, with an error in a change of 21% (23% among films), against a bar of 11% and 64% for predicting no change", "least_change_taken_as_resolved": "26%"}, "refractive index": {"bar": "missed, with an error in a change of 4.1% among films, against a bar of 3.5% and 19% for predicting no change", "least_change_taken_as_resolved": "7%"}, "dielectric constant κ": {"bar": "missed, with an error in a change of 37% (45% among films), against a bar of 15% and 90% for predicting no change", "least_change_taken_as_resolved": "57%"}, "Tauc gap": {"bar": "missed, with an error in a change of 23%, against a bar of 9% and 39% for predicting no change", "least_change_taken_as_resolved": "26%"}, "mean bond length": {"bar": "missed, with an error in a change of 2.7% among films, against a bar of 2% and 22% for predicting no change", "least_change_taken_as_resolved": "4%"}, "mean coordination number": {"bar": "missed, with an error in a change of 13% (15% among films), against a bar of 10% and 69% for predicting no change", "least_change_taken_as_resolved": "17%"}}}, "atoms_in_the_cell": {"Ca": 9, "N": 4, "O": 61, "Si": 26, "Zr": 3}, "density_g_per_cm3": 2.651, "youngs_modulus_gpa": 66.146, "mean_coordination": 4.474, "mean_bond_length_angstrom": 1.897, "formation_energy_ev_per_atom": -2.977, "static_dielectric_constant": 6.064, "refractive_index": 1.597, "tauc_gap_ev": 5.945, "bulk_modulus_gpa": 49.676, "shear_modulus_gpa": 25.877, "electronic_dielectric_constant": 2.509, "hse06_gap_between_levels_at_gamma_ev": 4.442, "failures": [], "structure_from_the_learned_potential": {"cubic_cell_side_angstrom": 11.467, "positions_angstrom": {"Ca": [[3.752, 9.514, 7.609], [9.306, 6.676, 10.36], [10.601, 3.093, 2.723], [9.27, 3.646, 11.264], [9.785, 8.378, 7.683], [3.201, 11.132, 2.58], [2.904, 7.263, 3.041], [4.267, 3.906, 3.314], [1.099, 8.379, 9.326]], "N": [[8.001, 0.811, 6.37], [8.343, 9.458, 6.205], [2.271, 1.06, 0.216], [5.951, 9.327, 10.779]], "O": [[7.836, 3.395, 6.995], [3.131, 7.575, 8.807], [10.38, 8.693, 9.957], [1.092, 10.541, 10.596], [3.013, 0.105, 6.832], [10.703, 0.787, 2.577], [8.398, 8.624, 0.173], [3.01, 1.826, 3.131], [4.168, 5.866, 1.995], [7.411, 10.831, 1.106], [10.431, 9.654, 3.253], [3.507, 5.975, 10.892], [8.839, 10.846, 10.078], [8.489, 4.684, 9.398], [6.917, 5.724, 7.43], [6.892, 1.694, 2.456], [8.605, 3.569, 1.923], [3.042, 3.772, 1.097], [0.581, 5.462, 6.541], [3.624, 10.335, 0.461], [3.655, 10.745, 9.623], [8.363, 11.258, 3.47], [11.168, 6.539, 8.791], [10.252, 11.394, 5.144], [1.385, 9.481, 7.345], [10.323, 10.689, 7.421], [11.422, 5.481, 3.114], [0.011, 7.8, 1.755], [5.558, 6.74, 9.391], [2.463, 3.299, 10.204], [3.832, 4.908, 8.622], [10.057, 1.362, 11.275], [6.387, 8.61, 2.009], [0.568, 2.755, 0.832], [9.525, 5.424, 7.106], [2.747, 5.483, 4.37], [5.222, 2.994, 9.94], [5.863, 10.565, 6.601], [2.858, 2.489, 5.626], [8.577, 2.721, 4.377], [5.24, 1.553, 6.218], [3.57, 2.326, 8.105], [5.972, 8.166, 7.18], [6.237, 0.884, 8.513], [1.678, 6.041, 1.234], [7.66, 1.843, 10.432], [6.375, 4.017, 3.527], [1.117, 10.315, 1.888], [9.657, 1.678, 8.795], [3.992, 9.09, 3.288], [10.196, 2.489, 6.386], [6.197, 8.74, 4.665], [10.504, 5.557, 0.568], [10.41, 10.135, 0.696], [1.45, 0.34, 4.695], [8.03, 7.644, 8.809], [0.817, 2.934, 4.216], [5.39, 0.604, 10.984], [11.193, 3.811, 8.452], [0.657, 1.37, 7.779], [5.755, 10.908, 3.122]], "Si": [[11.026, 5.308, 7.782], [3.776, 3.418, 9.238], [9.025, 0.976, 10.097], [11.277, 9.381, 1.915], [9.489, 9.599, 10.892], [9.124, 10.924, 6.331], [3.167, 5.403, 0.867], [6.939, 9.3, 0.618], [4.878, 10.516, 10.809], [9.965, 11.187, 3.56], [6.096, 1.619, 9.95], [6.716, 9.212, 6.129], [5.583, 9.257, 3.273], [3.989, 6.359, 9.385], [3.668, 1.567, 6.709], [2.1, 2.734, 0.224], [2.566, 11.089, 10.858], [8.167, 4.779, 7.811], [0.079, 6.148, 1.608], [7.545, 3.101, 3.057], [6.378, 0.621, 6.912], [6.642, 7.104, 8.254], [10.848, 2.32, 7.884], [2.016, 1.814, 4.373], [7.116, 0.119, 2.502], [8.61, 2.389, 5.989]], "Zr": [[0.246, 0.542, 0.706], [0.826, 11.188, 6.621], [1.036, 4.858, 4.75]]}}, "structure_relaxed_by_dft": {"cubic_cell_side_angstrom": 11.451, "positions_angstrom": {"Ca": [[3.752, 9.493, 7.599], [9.3, 6.673, 10.355], [10.579, 3.099, 2.711], [9.291, 3.641, 11.22], [9.794, 8.376, 7.677], [3.198, 11.111, 2.583], [2.899, 7.242, 3.059], [4.278, 3.892, 3.31], [1.105, 8.362, 9.34]], "N": [[7.986, 0.822, 6.36], [8.334, 9.454, 6.228], [2.272, 1.063, 0.217], [5.945, 9.303, 10.73]], "O": [[7.817, 3.403, 6.966], [3.135, 7.575, 8.797], [10.369, 8.686, 9.943], [1.084, 10.528, 10.579], [3.006, 0.093, 6.82], [10.696, 0.785, 2.58], [8.384, 8.609, 0.174], [3.021, 1.819, 3.129], [4.171, 5.866, 2.006], [7.391, 10.817, 1.094], [10.433, 9.638, 3.256], [3.52, 5.961, 10.878], [8.81, 10.831, 10.054], [8.469, 4.685, 9.378], [6.91, 5.735, 7.402], [6.875, 1.692, 2.454], [8.595, 3.546, 1.893], [3.04, 3.768, 1.105], [0.603, 5.467, 6.557], [3.62, 10.312, 0.459], [3.647, 10.735, 9.603], [8.353, 11.234, 3.461], [11.149, 6.527, 8.812], [10.243, 11.377, 5.151], [1.37, 9.441, 7.327], [10.312, 10.695, 7.434], [11.422, 5.469, 3.116], [11.436, 7.783, 1.721], [5.56, 6.72, 9.384], [2.448, 3.31, 10.193], [3.819, 4.907, 8.597], [10.039, 1.358, 11.255], [6.364, 8.597, 1.995], [0.56, 2.758, 0.842], [9.525, 5.413, 7.095], [2.745, 5.435, 4.358], [5.201, 2.998, 9.933], [5.849, 10.558, 6.584], [2.821, 2.48, 5.626], [8.578, 2.717, 4.356], [5.22, 1.56, 6.198], [3.553, 2.318, 8.099], [5.958, 8.169, 7.184], [6.212, 0.884, 8.502], [1.684, 6.043, 1.226], [7.642, 1.845, 10.415], [6.382, 4.029, 3.523], [1.125, 10.289, 1.872], [9.634, 1.686, 8.776], [3.98, 9.07, 3.306], [10.19, 2.497, 6.373], [6.205, 8.726, 4.659], [10.5, 5.529, 0.56], [10.386, 10.13, 0.695], [1.45, 0.315, 4.676], [8.033, 7.637, 8.795], [0.801, 2.911, 4.195], [5.377, 0.604, 10.977], [11.182, 3.803, 8.459], [0.667, 1.369, 7.769], [5.742, 10.889, 3.121]], "Si": [[11.019, 5.302, 7.791], [3.758, 3.42, 9.223], [9.004, 0.978, 10.076], [11.263, 9.362, 1.904], [9.468, 9.591, 10.873], [9.11, 10.918, 6.341], [3.174, 5.398, 0.871], [6.917, 9.285, 0.6], [4.873, 10.495, 10.79], [9.955, 11.172, 3.565], [6.077, 1.622, 9.94], [6.71, 9.205, 6.128], [5.574, 9.237, 3.272], [3.987, 6.351, 9.369], [3.648, 1.564, 6.701], [2.093, 2.733, 0.229], [2.561, 11.08, 10.842], [8.155, 4.781, 7.789], [0.085, 6.132, 1.606], [7.541, 3.1, 3.04], [6.363, 0.634, 6.899], [6.638, 7.103, 8.247], [10.838, 2.317, 7.873], [2.003, 1.798, 4.357], [7.102, 0.118, 2.495], [8.602, 2.394, 5.971]], "Zr": [[0.237, 0.545, 0.707], [0.818, 11.161, 6.613], [1.038, 4.826, 4.768]]}}, "run_times": ["melt and quench on the learned potential PET-MAD-S 1.6 (with VASP's single points, to correct its pressure), 6 runs (98 to 103 atoms): 5,312 to 6,212 s each on 4 vCPUs (AMD EPYC).", "r²SCAN+rVV10 relaxation in VASP, 6 runs (98 to 103 atoms): 256 to 1,857 s each on 16 vCPUs (AMD EPYC, Intel Xeon).", "r²SCAN response to a field in VASP, 4 runs (98 to 103 atoms): 948 to 2,265 s each on 16 vCPUs (AMD EPYC, Intel Xeon).", "r²SCAN+rVV10 force constants in VASP, 4 runs (98 to 103 atoms): 544 to 1,106 s each on 16 vCPUs (AMD EPYC).", "r²SCAN+rVV10 elastic constants in VASP, 6 runs (98 to 103 atoms): 756 to 1,335 s each on 16 vCPUs (AMD EPYC, Intel Xeon).", "HSE06 levels in VASP, 4 runs (98 to 103 atoms): 191 to 234 s each on 16 vCPUs (AMD EPYC, Intel Xeon).", "r²SCAN optical spectrum in VASP, 4 runs (98 to 103 atoms): 519 to 629 s each on 16 vCPUs (AMD EPYC).", "r²SCAN response to a field in VASP (again, by damped steps, as the Born charges had missed their sum rule) (100 atoms): 3,150 s on 16 vCPUs (AMD EPYC)."]}